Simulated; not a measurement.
{"formula": "Fe5B2P", "space_group": "I4/mcm", "property": "vacancy", "of": {"defect": "Fe vacancy", "site": ["Fe", "4c", 0, 0, 0], "charge": 0}, "method": {"name": "r²SCAN supercell, relaxed in a fixed cell", "program": "dft", "known_error": "In 25 pure metals the vacancy's energy was 0.3 eV from the measured one on average and up to 1.1 eV off; no alloy or metallic compound was checked, and of magnetic compounds only two oxides, whose O vacancies were 0.3 and 0.9 eV too high."}, "notes": ["It is in a ferromagnetic supercell of 80 atoms that repeats every 10.1 Å.", "In the compound the chemical potential of Fe is at most its element's, and wherever it is lower, the vacancy costs less by as much.", "An element's sites are numbered in the order in which the structure lists them.", "The remaining notes are on the crystal's structure and ground state.", "r²SCAN can give a metal moments that are too large, or that the real one lacks, and can choose the wrong order."], "structure": {"cell": {"a": 5.491, "c": 10.279}, "sites": [["Fe", "4c", 0, 0, 0], ["Fe", "16l", 0.1705, 0.6705, 0.1389], ["B", "8h", 0.3837, 0.8837, 0], ["P", "4a", 0, 0, 0.25]], "relaxed_in": "r²SCAN", "starting_structure": "a measured one from the Crystallography Open Database"}, "values": {"formation_energy_with_its_atom_put_in_its_element_eV": 1.18, "the_same_with_no_atom_moved_eV": 1.39, "element_as": "ferromagnetic bcc Fe (space group Im-3m)", "change_of_net_moment_muB": -3.2}, "ground_state": {"method": "r²SCAN", "program": "dft", "energy_above_hull_meV_per_atom": 0, "magnetic_order": "ferromagnetic"}, "notes_on_the_results": {"notes": ["Of the sites that DFT relaxed, the cheapest is Fe1.", "Relaxing moves the nearest atoms: 4 B by 0.04 Å inwards; 8 Fe by 0.06 Å inwards; 2 P by 0.02 Å inwards.", "A learned potential (PET-OMat) gave DFT its first guesses, and found no other low minimum by pushing the atoms around this vacancy. Also relaxed: Fe2, 0.10 eV higher (its largest move is P's 0.12 Å)."]}, "run_times": {"this_property": ["The learned potential PET-OMat, relaxations of a supercell with a vacancy (79 atoms, 2 defect positions): 32 s on 16 vCPUs (Intel Xeon).", "r²SCAN relaxation in a fixed cell, 3 runs (3×3×3 k-mesh, spin-polarised): from 36 s (80 atoms, 5 steps) to 4.2 min (79 atoms, 4 steps) on 16 vCPUs, summing to 5.8 min.", "r²SCAN single point, 5 runs (spin-polarised): from 19 s (79 atoms, 3×3×3 k-mesh) to 14 min (79 atoms, 192 k-points) on 16 vCPUs (AMD EPYC), summing to 21 min.", "r²SCAN single point (16 atoms, 135 k-points, spin-polarised): 26 s on 4 vCPUs (Intel Xeon).", "Together these used 7.4 vCPU-hours.", "Its runs, timed or not, include those on the perfect crystal, but not any shared ones behind its element's energy."]}}